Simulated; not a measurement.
{"formula": "CaPb3Br8", "space_group": "R-3m", "property": "electric field gradients and quadrupole couplings", "method": {"name": "r²SCAN+rVV10", "program": "dft", "known_error": "In our tests on 74 crystals, 83 quadrupole couplings of various elements lay typically 10% from the measured ones, and within 25% four times in five, though small ones can be far off."}, "notes": ["The gradients are for atoms at rest. Vzz is the tensor's principal value of largest size. A coupling is the size of eQVzz/h, for the isotope's tabulated quadrupole moment Q (Stone, IAEA, INDC(NDS)-0833, 2021). A site's number counts its element's sites in the structure's order.", "Spin–orbit coupling is left out, which can move the gradients at and beside Pb. In our tests it moved some heavy elements' by next to nothing, and Bi's in Bi₂Se₃ by over half.", "We haven't compared a gradient at Pb1 and Pb2 with measurement, so the known error doesn't cover it.", "The remaining notes are on the crystal's structure and ground state.", "Without spin–orbit coupling, the gap in r²SCAN+rVV10 of a halide of Tl or Pb is typically about 10% too narrow.", "With spin–orbit coupling a gap in r²SCAN+rVV10 is usually too narrow, so it needn't be nearer the real one than the gap without."], "structure": {"cell": {"a": 4.352, "c": 75.454}, "sites": [["Ca", "3a", 0, 0, 0], ["Pb", "3b", 0, 0, 0.5], ["Pb", "6c", 0, 0, 0.4156], ["Br", "6c", 0, 0, 0.0597], ["Br", "6c", 0, 0, 0.1441], ["Br", "6c", 0, 0, 0.2285], ["Br", "6c", 0, 0, 0.3136]], "relaxed_in": "r²SCAN+rVV10", "starting_structure": "a calculated one, made by putting other elements into a structure from the Materials Project or the Crystallography Open Database and relaxing it with the learned potential PET-OMat"}, "values": {"sites": {"Ca": {"Vzz_1e21_V_per_m2": 1.28, "asymmetry": 0.0, "isotope": "43Ca", "quadrupole_coupling_size_MHz": 1.26, "highest_NQR_line_MHz": 0.271}, "Pb1": {"Vzz_1e21_V_per_m2": 4.38, "asymmetry": 0.0}, "Pb2": {"Vzz_1e21_V_per_m2": 4.37, "asymmetry": 0.0}, "Br1": {"Vzz_1e21_V_per_m2": -0.43, "asymmetry": 0.0, "Vzz_axis": "along c", "isotope": "79Br", "quadrupole_coupling_size_MHz": 3.18, "highest_NQR_line_MHz": 1.59}, "Br2": {"Vzz_1e21_V_per_m2": -0.7, "asymmetry": 0.0, "Vzz_axis": "along c", "isotope": "79Br", "quadrupole_coupling_size_MHz": 5.21, "highest_NQR_line_MHz": 2.6}, "Br3": {"Vzz_1e21_V_per_m2": -0.68, "asymmetry": 0.0, "Vzz_axis": "along c", "isotope": "79Br", "quadrupole_coupling_size_MHz": 5.1, "highest_NQR_line_MHz": 2.55}, "Br4": {"Vzz_1e21_V_per_m2": -4.5, "asymmetry": 0.0, "Vzz_axis": "along c", "isotope": "79Br", "quadrupole_coupling_size_MHz": 33.6, "highest_NQR_line_MHz": 16.8}}}, "ground_state": {"method": "r²SCAN+rVV10", "program": "dft", "energy_above_hull_meV_per_atom": 34, "magnetic_order": "none"}, "notes_on_the_results": {"notes": ["By Löwdin's projections, Br2's p orbital along the axis of Vzz holds 1.81 electrons, and the two across it 1.78 each on average; Br3's p orbital along the axis of Vzz holds 1.81 electrons, and the two across it 1.78 each on average; Br4's p orbital along the axis of Vzz holds 1.85 electrons, and the two across it 1.83 each on average. These counts move charge from anions to cations, so they compare only between sites with like neighbours, and to about 0.03 electron. In our tests an imbalance of under 0.2 electron followed the gradient poorly."]}, "run_times": {"this_property": ["r²SCAN+rVV10 single point with electric field gradients (12 atoms, 121 k-points): 35 s on 4 vCPUs (Intel Xeon).", "r²SCAN+rVV10 single point (12 atoms, 121 k-points): 19 s on 4 vCPUs (Intel Xeon).", "Together these used 3.6 vCPU-minutes."]}}